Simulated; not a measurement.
{"formula": "SrCu5Si2", "space_group": "Immm", "property": "optical response and colour of a metal", "method": {"name": "r²SCAN", "program": "dft", "known_error": "In our tests on 21 metals, its reflectance near 633 nm missed the measured one by 4 percentage points in the median, but by 19 to 28 in copper, TiN and AuAl₂, and in an earlier test by 38 in VN."}, "notes": ["The spectrum is that of independent particles, without local fields or spin–orbit coupling. The free electrons' damping isn't calculated, but taken as 0.1 eV. The transitions between bands are smeared by 0.1 eV, and their lifetimes, which would smooth peaks and dips, are left out.", "A reflectance is a flat surface's at normal incidence, and the colour is that of its mirror reflection in daylight. They and ε are means over polarisations. The film is free-standing and has that mean ε, and the sunlight is AM1.5G. The sphere is far smaller than the wavelength, and a value for a range is a mean over photon energy.", "r²SCAN puts the filled d bands of Cu too high, so any transitions from them begin too low, in a true metal by some tenths of an eV.", "The lowest plasmon is taken as the first energy at which ε₁ rises through zero with an ε₂ under 2, or under 5 if that zero is sharp. The strongest peak of energy loss can lie far higher. Over 8 eV ε₁ often grazes zero, so the plasmon can be many eV wide, and another zero could have counted. Its energy hasn't been tested against measurement."], "structure": {"cell": {"a": 3.953, "b": 6.723, "c": 9.383}, "sites": [["Sr", "2a", 0, 0, 0], ["Cu", "2d", 0.5, 0, 0.5], ["Cu", "8l", 0, 0.1796, 0.3429], ["Si", "4j", 0.5, 0, 0.2567]], "relaxed_in": "r²SCAN", "starting_structure": "a calculated one from the Alexandria database"}, "values": {"unscreened_plasma_energy_of_free_electrons_eV": 5.53, "least_unscreened_plasma_energy_over_polarisations_eV": 4.66, "polarisation_of_plasmon_and_onset": "along b", "lowest_plasmon_eV": 14.78, "interband_onset_eV": null, "reflectance_percent": {"450 nm": 37, "550 nm": 54, "633 nm": 66, "650 nm": 67}, "permittivity_at_633_nm": {"ε1": -6.3, "ε2": 12}, "interband_ε2": {"0.5 eV": 49, "0.75 eV": 29, "1 eV": 20, "1.25 eV": 15, "1.5 eV": 13, "2 eV": 12, "3 eV": 7.6, "5 eV": 6.6}, "plasmonic_quality_−ε1/ε2_at_633_nm": 0.51, "colour_CIELAB": {"L*": 79, "a*": 6, "b*": 18, "C*": 19}, "sunlight_absorbed_by_an_opaque_piece_percent": 36, "daylight_through_a_10_nm_film_percent": 41, "width_of_hyperbolic_range_eV": 0.0, "absorption_of_a_small_sphere_in_water_um2_per_um3": {"400 to 700 nm": 28, "700 to 1350 nm": 5.2}, "mean_interband_ε2_from_800_to_2500_nm": 23}, "ground_state": {"method": "r²SCAN", "program": "dft", "energy_above_hull_meV_per_atom": 75, "magnetic_order": "none"}, "notes_on_the_results": {"notes": ["The free electrons' plasma energy is 5.53 eV (5.8 along a, 6.0 along b and 4.7 along c). The plasmon is given for light polarised along b, where the crystal conducts best. That polarisation's ε₁ first rises through zero at 2.58 eV, but with an ε₂ of 5.0 that is too damped to count as a plasmon. With such a loss a zero counts only if its width is under a fifth of its energy, and this one's width is 0.87 eV. The lowest zero that is sharp, or has little loss, is the plasmon at 14.78 eV.", "Up to 8 eV, the mean ε₂ of the transitions between bands has a local peak of 9.2 at 3.5 eV. For light polarised along b, the ε₂ of the transitions between bands is already over 1 at 0.3 eV, the lowest energy that is looked at, so no onset is given. A clear window, in which it stays under 1 just above the plasmon, is looked for only where the plasmon lies under 5 eV.", "At 633 nm, by axis, ε is −6.9 + 5.4i along a, −9.6 + 6.9i along b and −2.5 + 25i along c. Depending on the polarisation, it reflects 67% along a, 72% along b and 59% along c, a contrast of 13 points.", "Between 0.5 and 5 eV, a small sphere of it in water absorbs with its most prominent peak at 2.31 eV, where its cross-section for each volume is 37 μm² per μm³ and ε is −3.6 + 4.6i for the polarisation that absorbs most. By 5 eV that cross-section has risen further, to 71. The sphere's plasmon needs ε₁ near −3.5 and a small ε₂.", "From 3.66 eV to 5.19 eV, ε₁ is negative for one polarisation and positive for another, and that is the widest of several such stretches. But to count as hyperbolic it has to be larger in size than ε₂ in both, and no such range is 0.05 eV wide. Within that stretch it comes nearest at 4.48 eV, where ε is −1.9 + 9.1i along a, −2.1 + 7.2i along b and 2.3 + 7.7i along c."]}, "run_times": {"this_property": ["r²SCAN single point with independent-particle optics (8 atoms, 540 k-points, 270-point k-mesh for the optics, 103 bands, k·p interpolation between the k-points): 1.7 min on 4 vCPUs (AMD EPYC)."]}}